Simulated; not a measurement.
{"formula": "Li2SrGeS4", "space_group": "I-42m", "property": "surface energy and band edges", "of": {"face": "(1 1 0)", "termination": "half a plane of Li, with S at 0.50 Å beneath it as cut"}, "method": {"name": "r²SCAN on a slab, with HSE06 for the band edges that are marked so", "program": "dft", "known_error": "In our tests on ten faces, ionisation energies were on average 0.4 eV off in HSE06 and 0.8 in r²SCAN, and up to 1.1 and 1.7 too low (MgO), and seven faces' affinities 0.3 and 0.4 eV off on average, and up to 0.9 and 1.2; the surface energy is untested."}, "notes": ["The cut leaves half of one plane on each side, and a face that ends in a whole plane can have very different values.", "The cut breaks 11.0 Li–S (2.47 Å) and 5.5 Sr–S (3.09 Å) bonds per nm², for the two new faces together.", "The slab is bare and stoichiometric. A learned potential (PET-OMat) chose its cut and starting positions, from which r²SCAN relaxed it, with its middle held. A reconstruction may have been missed.", "The remaining notes are on the crystal's structure and ground state.", "The gap in r²SCAN is typically 20 to 30% too narrow, by our tests."], "caution": "Some of these results are doubtful; see the notes after them.", "structure": {"cell": {"a": 6.56, "c": 7.822}, "sites": [["Li", "4d", 0, 0.5, 0.25], ["Sr", "2a", 0, 0, 0], ["Ge", "2b", 0, 0, 0.5], ["S", "8i", 0.1959, 0.1959, 0.3379]], "relaxed_in": "r²SCAN", "starting_structure": "a measured one from the Crystallography Open Database", "slab": {"atoms": 40, "thickness_A": 23.2, "surface_cell": {"a": 6.07, "b": 6.07, "gamma": 99.7}}}, "values": {"surface_energy_J_per_m2": 0.57, "ionisation_energy_eV": 5.48, "electron_affinity_eV": 2.92, "ionisation_energy_hse06_eV": 5.92, "electron_affinity_hse06_eV": 2.67, "gap_at_face_eV": 2.56, "tensile_surface_stress_averaged_over_directions_N_per_m": 0.3, "outer_atoms_move_out_from_slab_middle_A": {"Li": -0.64}}, "ground_state": {"method": "r²SCAN", "program": "dft", "energy_above_hull_meV_per_atom": 0, "magnetic_order": "none"}, "notes_on_the_results": {"notes": ["Relaxing moves Li atoms by up to 1.3 Å, so the values are of a face that has rearranged, and may no longer end as it was cut."]}, "run_times": {"this_property": ["The learned potential PET-OMat, first guess at the structure, which DFT may not use (8 atoms): 8 s on 4 vCPUs (AMD EPYC).", "The learned potential PET-OMat, screening and relaxations of candidate slabs, 3 runs (at most 128 atoms): from 63 s (1 face) to 4.5 min (13 faces) on 16 vCPUs, summing to 6.7 min.", "r²SCAN relaxation in a fixed cell, 6 runs (cell with vacuum): from 15 s (48 atoms, 9 k-points, 4 steps) to 29 s (40 atoms, 9 k-points, 5 steps) on 16 vCPUs, summing to 2.1 min.", "r²SCAN single point, 8 runs: from 11 s (8 atoms, 96 k-points) to 62 s (32 atoms, 12 k-points, cell with vacuum) on 4 vCPUs, summing to 3.9 min.", "r²SCAN single point, 4 runs (cell with vacuum): from 20 s (40 atoms, 16 k-points) to 25 s (64 atoms, 8 k-points) on 16 vCPUs (Intel Xeon), summing to 92 s.", "r²SCAN single point with band energies, 3 runs (cell with vacuum): from 38 s (64 atoms, 8 k-points, bands at 14 k-points) to 73 s (40 atoms, 16 k-points, bands at 20 k-points) on 16 vCPUs, summing to 3.1 min.", "r²SCAN single point with band energies (8 atoms, 75 k-points, bands at 1 k-point): 9 s on 4 vCPUs (Intel Xeon).", "HSE06 single point with band energies (8 atoms, 75 k-points, bands at 3 k-points): 25 s on 16 vCPUs (Intel Xeon).", "HSE06 single point, 3 runs (4 k-points, cell with vacuum): from 24 s (24 atoms) to 39 s (48 atoms) on 16 vCPUs, summing to 98 s.", "Together these used 4.4 vCPU-hours.", "These runs were for 3 cuts of its faces together."]}}